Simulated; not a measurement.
{"formula": "Pd5Ge", "space_group": "C2/m", "property": "surface energy and work function", "of": {"face": "(0 2 3)", "termination": "PdGe, with 8 Pd at 0.28 Å beneath it as cut"}, "method": {"name": "r²SCAN on a slab", "program": "dft", "known_error": "In our r²SCAN tests, work functions were 0.2 eV too low on average and up to 0.7 (37 faces of 16 crystals), and five elements' mean surface energies within 21% of measurement; compounds' are untested."}, "notes": ["The surface stress is rough: in our test on one face of a metal, it went from 0.8 to 1.9 N/m with the mesh and the thickness.", "The cut breaks 32.8 Pd–Pd (2.73 to 2.91 Å) and 10.1 Pd–Ge (2.48 to 2.65 Å) bonds per nm², for the two new faces together.", "The slab is bare and stoichiometric. A learned potential (PET-OMat) chose its cut and starting positions, from which r²SCAN relaxed it. A reconstruction may have been missed, and no other thickness was tried."], "structure": {"cell": {"a": 5.536, "b": 7.731, "c": 8.464, "beta": 98.1}, "sites": [["Pd", "4g", 0, 0.1876, 0], ["Pd", "4i", 0.2553, 0, 0.506], ["Pd", "4i", 0.345, 0, 0.8528], ["Pd", "8j", 0.035, 0.2415, 0.6737], ["Ge", "4i", 0.2269, 0, 0.2073]], "relaxed_in": "r²SCAN", "starting_structure": "a calculated one from the Materials Project", "slab": {"atoms": 60, "thickness_A": 11.3, "surface_cell": {"a": 5.54, "b": 14.39, "gamma": 83.7}}}, "values": {"surface_energy_J_per_m2": 1.42, "work_function_eV": 4.99, "tensile_surface_stress_averaged_over_directions_N_per_m": 2.1, "outer_atoms_move_out_from_slab_middle_A": {"Ge": -0.33, "Pd": -0.11}}, "ground_state": {"method": "r²SCAN", "program": "dft", "energy_above_hull_meV_per_atom": 0, "magnetic_order": "none"}, "run_times": {"this_property": ["The learned potential PET-OMat, first guess at the structure, which DFT may not use (12 atoms): 15 s on 4 vCPUs (AMD EPYC).", "The learned potential PET-OMat, screening and relaxations of candidate slabs, 3 runs (at most 112 atoms): from 36 s (1 face) to 3.4 min (15 faces) on 16 vCPUs (AMD EPYC), summing to 5.2 min.", "r²SCAN relaxation in a fixed cell, 3 runs (cell with vacuum): from 51 s (36 atoms, 40 k-points, 4 steps) to 1.9 min (60 atoms, 21 k-points, 4 steps) on 16 vCPUs (Intel Xeon), summing to 4.1 min.", "r²SCAN relaxation in a fixed cell (24 atoms, 64 k-points, cell with vacuum, 4 steps): 2.7 min on 4 vCPUs (Intel Xeon 6975P-C).", "r²SCAN relaxation in a fixed cell (36 atoms, 40 k-points, cell with vacuum, 4 steps): 5 s on one H100 GPU.", "r²SCAN single point, 5 runs: from 40 s (12 atoms, 1,152 k-points) to 2.7 min (60 atoms, 40 k-points, cell with vacuum) on 16 vCPUs (Intel Xeon), summing to 7.9 min.", "r²SCAN single point, 3 runs: from 2.1 min (12 atoms, 1,260 k-points) to 4.5 min (24 atoms, 144 k-points, cell with vacuum) on 4 vCPUs, summing to 10 min.", "r²SCAN single point (36 atoms, 84 k-points, cell with vacuum): 5 s on one H100 GPU.", "Together these used 5.4 vCPU-hours and 11 s of an H100.", "These runs were for 5 cuts of its faces together."]}}